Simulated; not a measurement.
{"formula": "CaAu8Ga4", "space_group": "I4/mmm", "property": "relaxed structure and formation energy", "method": {"name": "r²SCAN", "program": "dft", "known_error": "On alloys and other crystals with few anions or none in our tests, it missed measured formation enthalpies by 0.05 eV per atom and volumes by 1.5% on average. Its competing phases and elements may have used any of our builds. Put on one zero, their energies agreed within 0.13 meV per atom in nine of ten, but about one magnetic run in fifty ended in another state."}, "notes": ["A learned potential took the relaxation's first steps, and DFT finished it. No distortion of lower symmetry was looked for, except any that an order of spins or orbitals brings, so the crystal may be unstable against one.", "The values with spin–orbit coupling rest on a further run, with no atom moved. All the others leave it out.", "The hull is built from a list of measured and predicted phases of these elements, in the same method. Most of those were relaxed by a learned potential and then loosely by DFT, which in a few left the potential's cell as it was.", "In our tests the cohesive energies of 22 transition metals missed by 0.4 eV per atom on average, and a compound carries its elements' errors in proportion.", "The states at the Fermi level are averaged over about 0.1 eV.", "A label such as Au1 counts that element's sites, in the structure's order.", "The formation energy is relative to fcc Ca, fcc Au and α-Ga.", "Our list of phases has no other structure of this formula, so none was compared."], "values": {"formation_energy_eV_per_atom": -0.284, "energy_above_hull_meV_per_atom": 63, "cohesive_energy_eV_per_atom": 3.42, "band_gap_eV": 0.0, "states_at_fermi_level_per_eV_per_atom": 0.32, "unenhanced_sommerfeld_coefficient_mJ_per_K2_per_mol_of_atoms": 0.74, "density_g_per_cm3": 13.45, "volume_Å3_per_atom": 17.99, "magnetic_order": "none", "formation_energy_with_spin_orbit_eV_per_atom": -0.289, "band_gap_with_spin_orbit_eV": 0.0, "states_at_fermi_level_with_spin_orbit_per_eV_per_atom": 0.32, "dimensions_of_bonding": 3, "is_polar": false, "nearest_neighbours_Å": {"Au–Ga": 2.69, "Ca–Au": 2.99}, "neighbours": {"Ca": "12 Au (4 at 2.99 and 8 at 3.45 Å) and 8 Ga at 3.52 Å", "Au1": "4 Ga at 2.77 Å, 9 Au (5 at 2.96 to 3.17 and 4 at 3.59 Å) and 1 Ca at 2.99 Å", "Au2": "4 Ga at 2.69 Å, 6 Au (2 at 2.86, 2 at 2.96 and 2 at 3.00 Å) and 2 Ca at 3.45 Å [distorted icosahedron]", "Ga": "8 Au (4 at 2.69 and 4 at 2.77 Å), 2 Ga at 2.80 Å and 2 Ca at 3.52 Å [distorted icosahedron]"}, "lowest_mixture_of_other_formulas": [{"formula": "Ca2Au9Ga3", "space_group": "C2/c", "share_of_atoms": 0.538, "formation_energy_eV_per_atom": -0.48, "structure_is_from": "Alexandria"}, {"formula": "Au3Ga2", "space_group": "Pnma", "share_of_atoms": 0.385, "formation_energy_eV_per_atom": -0.187, "structure_is_from": "Alexandria"}, {"formula": "AuGa", "space_group": "Pnma", "share_of_atoms": 0.077, "formation_energy_eV_per_atom": -0.219, "structure_is_from": "the Materials Project"}], "energy_above_that_mixture_meV_per_atom": 63}, "structure": {"cell": {"a": 9.143, "c": 5.597}, "sites": [["Ca", "2a", 0, 0, 0], ["Au", "8i", 0.3266, 0, 0], ["Au", "8j", 0.279, 0.5, 0], ["Ga", "8f", 0.25, 0.25, 0.25]], "relaxed_in": "r²SCAN", "before_relaxation": {"source": "a calculated one from the Alexandria database", "space_group": "I4/mmm", "cell": {"a": 9.246, "c": 5.68}, "sites": [["Ca", "2a", 0, 0, 0], ["Au", "8i", 0.3287, 0, 0], ["Au", "8j", 0.2798, 0.5, 0], ["Ga", "8f", 0.25, 0.25, 0.25]]}}, "notes_on_the_results": {"notes": ["No lower state came from starting with parallel spins."]}, "run_times": {"relaxation_and_ground_state": ["The learned potential PET-MAD, first guess at the structure, which DFT may not use (13 atoms): 22 s on 4 vCPUs (AMD EPYC).", "r²SCAN single point, 5 runs (13 atoms): from 17 s (45 k-points, spin-polarised) to 41 s (384 k-points) on 4 vCPUs (Intel Xeon), summing to 2.4 min.", "r²SCAN relaxation, 2 runs (13 atoms): 12 s (160 k-points, 6 steps) and 25 s (384 k-points, 4 steps) on 16 vCPUs (Intel Xeon).", "r²SCAN single point with band energies (13 atoms, 180 k-points, bands at 94 k-points): 8 s on 16 vCPUs (AMD EPYC).", "r²SCAN single point with density of states (13 atoms, 6×6×6 k-mesh, 12×12×12 k-mesh for the density of states): 23 s on 16 vCPUs (Intel Xeon).", "r²SCAN+SOC single point with density of states (13 atoms, 6×6×6 k-mesh, 12×12×12 k-mesh for the density of states): 92 s on 16 vCPUs (Intel Xeon).", "Together these used 54 vCPU-minutes."]}}